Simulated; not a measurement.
{"formula": "ErCu3Fe4O12", "space_group": "Im-3", "property": "magnetic ordering temperature, exchange couplings and magnons", "method": {"name": "r²SCAN linear response, with a classical Monte Carlo", "program": "Our DFT code and UppASD 6.0.2"}, "notes": ["The spins are turned slightly, with all the electrons free to relax, and the energy is mapped on E = −Σ J e·e over pairs of unit vectors, so a positive J favours parallel spins.", "The magnons are from linear spin-wave theory without anisotropy.", "The response leaves out the U with which the crystal was relaxed.", "The Curie–Weiss temperature is much rougher than an ordering temperature, and can have the wrong sign where couplings compete.", "A coupling's neighbours are the number of such pairs that an atom of its first site has, on average.", "With the same couplings, quantum spins S would have mean-field and Curie–Weiss temperatures (S + 1)/S times as large as these classical ones.", "The remaining notes are on the crystal's structure and ground state.", "The measured crystal that matches it was made under high pressure, and may be only metastable at normal pressure.", "Er is calculated as trivalent, with its 4f electrons held in the core, so their moment and levels are left out. Its PAW file is pslibrary's, regenerated with an added f projector that was set by agreement with VASP.", "In our tests on oxides, the gap in r²SCAN with a U missed measured ones by 0.5 eV on average, and was about as often too wide as too narrow.", "r²SCAN+U can choose the wrong magnetic order, or give one to a crystal that really has none."], "caution": "Some of these results are doubtful; see the notes after them.", "values": {"neel_temperature_without_4f_moments_K": 582, "mean_field_temperature_without_4f_moments_K": 806, "curie_weiss_temperature_without_4f_moments_K": -828, "model_keeps_the_order": true, "magnon_bandwidth_meV": 95, "fastest_magnon_speed_km_per_s": 29, "mean_spins_with_what_they_induce_μB": {"Fe": 4.67}, "chief_couplings": [{"pair": "Fe–Fe", "distance_Å": 3.68, "neighbours": 6, "spins": "opposed", "J_meV": -34.6}, {"pair": "Fe–Fe", "distance_Å": 5.2, "neighbours": 6, "spins": "parallel", "J_meV": -1.8}, {"pair": "Fe–Fe", "distance_Å": 5.2, "neighbours": 6, "spins": "parallel", "J_meV": 1.0}, {"pair": "Fe–Fe", "distance_Å": 7.36, "neighbours": 6, "spins": "parallel", "J_meV": 1.1}]}, "structure": {"cell": {"a": 7.355}, "sites": [["Er", "2a", 0, 0, 0], ["Cu", "6b", 0, 0.5, 0.5], ["Fe", "8c", 0.25, 0.25, 0.25], ["O", "24g", 0, 0.1647, 0.3067]], "relaxed_in": "r²SCAN+U (U = 3 eV on Cu and 2.5 eV on Fe)", "starting_structure": "a measured one from the Crystallography Open Database"}, "ground_state": {"method": "r²SCAN+U", "program": "our DFT code", "energy_above_hull_meV_per_atom": 56, "magnetic_order_without_4f_moments": "antiferromagnetic"}, "notes_on_the_results": {"notes": ["In this calculation it is an insulator, with a gap of 0.50 eV. That is judged on a k-mesh, between whose points so narrow a gap may close. The 4f spins of Er are left out, since those electrons are held in the core. So these results are for the other spins alone. In the real crystal the 4f spins couple to those, which can change the order, its temperature and its magnons, most where the other spins' own couplings are weak.", "All of one atom's couplings add up to: Fe +208 meV. In such a sum each counts as positive where it favours this order. The model fades them out between 7 and 14 Å, and each sum is of the faded ones, though the chief couplings are given whole. In the model, parallel spins lie 211 meV per spin above this order, with the structure held.", "In the model this order is stable against every small turn, so no spiral, canting or other order lies lower.", "The response is on a k-mesh of 125 points, with a smearing of 0.05 eV.", "For Cr, Mn, Fe and Ni, r²SCAN's couplings are usually too strong (judging by Alaei et al., arXiv:2504.15764). Classical spins order too low, which partly hides that in the temperature.", "Once relaxed, the crystal with parallel spins lies only 38.9 meV per spin above this order, which is far less than in the model. So that state has another structure or other moments, which the model leaves out.", "The remaining notes are on the crystal's structure and ground state.", "Against the structure on which the magnetic orders were first compared, the lowest one's relaxation shifts atoms by up to 0.10 Å."]}, "run_times": {"this_property": ["Our DFT code, r²SCAN single point (40 atoms, 54 k-points, spin-polarised, light settings): 20 s on 16 vCPUs (AMD EPYC).", "Our DFT code, r²SCAN single point with exchange couplings (40 atoms, 5×5×5 k-mesh, spin-polarised): 3.7 min on 16 vCPUs (Intel Xeon).", "UppASD, classical Heisenberg Monte Carlo temperature scan with the model's ground state and spin waves (8 spins and 1,000 couplings per cell, supercells of some thousands of spins): 2.1 min on 2 vCPUs (AMD EPYC).", "Together these used 69 vCPU-minutes."]}}